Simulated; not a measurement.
{"formula": "La2CuMnO6", "space_group": "C2/m", "property": "effective masses", "method": {"name": "r²SCAN+U without spin–orbit coupling or phonons, as the bare bands' conductivity masses, averaged over each edge's carriers at 300 K", "program": "The DFT code and BoltzTraP2 26.3.1", "known_error": "We have no test on magnets, whose masses depend strongly on the functional and the U."}, "notes": ["A carrier's mass is the harmonic mean over directions.", "The distance to the next band is the least at one k-point, among the states within 0.1 eV of the edge.", "The moments are held in their order, which a real crystal may have lost at 300 K. Another order, even of nearly the same energy, can halve or double a heavy mass.", "Values are capped at 50 mₑ. A heavier mass is only rough, and the interpolation's noise can make it far too light.", "These masses can depend strongly on the U, and with the same U two codes differed by a quarter in one of our tests. Real carriers in such a crystal may hop as small polarons, which are left out.", "The remaining notes are on the crystal's structure and ground state.", "r²SCAN+U can choose the wrong magnetic order, or give one to a crystal that really has none."], "caution": "Some of these results are doubtful; see the notes after them.", "values": {"electron_mass_mₑ": 0.97, "electron_masses_by_direction_mₑ": {"along c": 0.55, "along b": 0.79, "normal to the bc plane": "over 50"}, "electron_density_of_states_mass_mₑ": 2.2, "effective_density_of_conduction_states_at_300_K_per_cm3": 8.4e+19, "distance_to_the_next_conduction_band_of_its_spin_eV": 1.31, "hole_mass_mₑ": 0.98, "hole_masses_by_direction_mₑ": {"normal to the bc plane": 0.39, "along c": 4.0, "along b": 4.2}, "hole_density_of_states_mass_mₑ": 2.0, "effective_density_of_valence_states_at_300_K_per_cm3": 6.9e+19, "distance_to_the_next_valence_band_of_its_spin_eV": 0.22}, "structure": {"cell": {"a": 9.728, "b": 5.364, "c": 5.434, "beta": 123.65}, "sites": [["La", "4i", 0.2514, 0, 0.7604], ["Cu", "2a", 0, 0, 0], ["Mn", "2d", 0, 0.5, 0.5], ["O", "4i", 0.2716, 0, 0.3449], ["O", "8j", 0.0422, 0.2522, 0.7885]], "relaxed_in": "r²SCAN+U (U = 1.7 eV on Mn)", "starting_structure": "a calculated one from the Alexandria database"}, "ground_state": {"method": "r²SCAN+U", "program": "dft", "energy_above_hull_meV_per_atom": 0, "magnetic_order": "antiferromagnetic"}, "notes_on_the_results": {"notes": ["Electrons: 0.55 mₑ along c, 0.79 along b and 3800 normal to the bc plane, with a harmonic mean of 0.97. Their density-of-states mass, with all bands and valleys, is 2.23 mₑ. At the edge's own wavevector, the next band of its spin lies 1.45 eV higher. Among the states within 0.1 eV of the edge, that vertical distance falls to about 1.31 eV.", "The gap of these bands, 0.38 eV, is well under HSE06's, 2.62, but HSE06 can overstate the gaps of such compounds, so either may be the nearer.", "The real crystal may be a metal, without these band edges.", "The magnetic cell is twice as large as the crystal's primitive cell. That folds the bands, so the next band can be the same one, brought from another wavevector.", "The remaining notes are on the crystal's structure and ground state.", "The crystal's relaxation began in space group R-3 with 10 atoms in the primitive cell, and didn't keep that symmetry.", "The crystal has moments on Cu, which has no U, and in our tests on such compounds the gap in r²SCAN+U was typically a third of HSE06's."]}, "run_times": {"this_property": ["r²SCAN+U single point with band energies, 5 runs (20 atoms, 150 k-points, spin-polarised): from 37 s (bands at 110 k-points) to 64 s (bands at 320 k-points) on 16 vCPUs (AMD EPYC), summing to 4.5 min.", "BoltzTraP2, band interpolation and Boltzmann transport (20 atoms, 6 bands, 629 irreducible k-points): 8 s on 4 vCPUs (AMD EPYC).", "Together these used 72 vCPU-minutes."]}}